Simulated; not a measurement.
{"formula": "Ag5(PO4)Se", "space_group": "P4/nmm", "property": "point defect", "of": {"defect": "Se on O's site"}, "method": {"name": "HSE06 supercell at one k-point, with the atoms held where r²SCAN left them after a search in PBEsol, and corrected for its size", "program": "VASP 6.6.1, with our DFT code for the band gap and the permittivities, and pydefect 0.10.1 for the correction"}, "notes": ["Charges from +2 to −2 were calculated, in a supercell of 66 atoms whose images lie 9.7 Å apart. There, at one mean-value k-point, away from Γ, VASP relaxed 14 defect structures with PBEsol, and then, with r²SCAN, the best at each charge that the defect held. A relaxation stops, often at its first step in the second functional, once it is predicted to gain under 4 meV more in the first or 8 meV in the second, and that gain is counted. One that runs out of steps may have up to 50 meV left. The size correction (after Kumagai and Oba) uses a static permittivity of 10.4 to 15.1 by axis.", "VASP then ran HSE06 on one of the defect's structures and on the perfect cell, with the atoms held. Those are the states that were stable in r²SCAN or might become so, and the hybrid hasn't tested any other charge. The valence-band top is the perfect cell's highest level, moved by r²SCAN's step from its k-point to the true top, and the gap of 1.4 eV is HSE06's by our DFT code.", "An electron that might trap itself beside it wasn't sought. Only the nearest neighbours are listed, so longer bonds may be left out.", "The remaining notes are on the crystal's structure and ground state.", "r²SCAN puts Cu's and Ag's filled d levels too high, so such a compound's gap is typically 0.8 to 1.5 eV too narrow, and can close."], "structure": {"origin_choice": 2, "cell": {"a": 6.872, "c": 7.29}, "sites": [["Ag", "2c", 0.25, 0.25, 0.0308], ["Ag", "8j", 0.032, 0.032, 0.3053], ["P", "2a", 0.75, 0.25, 0], ["O", "8i", 0.25, 0.5656, 0.8775], ["Se", "2c", 0.25, 0.25, 0.5082]], "relaxed_in": "r²SCAN", "starting_structure": "a calculated one from the Materials Project"}, "values": {"host_band_gap_eV": 1.35, "stable_charges": [0], "transition_levels": []}, "ground_state": {"method": "r²SCAN", "program": "our DFT code", "energy_above_hull_meV_per_atom": 0, "magnetic_order": "none"}, "notes_on_the_results": {"notes": ["The defect is neutral at every Fermi level, with no level found in the gap. No positive state was found to be stable in the gap. No negative state was found to be stable in the gap.", "Counting from the valence-band top, the study from r²SCAN's energies, in the same gap, has no level in the gap.", "At a charge of 0, it has 1 P at 2.21 Å and 3 Ag at 2.50 to 2.54 Å, where O had 1 P at 1.55 Å and 3 Ag at 2.36 to 2.44 Å, and lies 0.3 Å off the site."], "on_the_method": {"known_error": "This sort of defect wasn't checked systematically, but donors' levels deeper than 0.1 eV were 0.3 eV from measured ones on average, and anion vacancies' 0.5 eV."}}, "run_times": {"this_property": ["Our DFT code, r²SCAN single point (22 atoms, 36 k-points): 24 s on 4 vCPUs (Intel Xeon).", "Our DFT code, HSE06 single point with band energies (22 atoms, 54 k-points, bands at 1 k-point): 3.4 min on 16 vCPUs (Intel Xeon).", "Our DFT code, r²SCAN single point with band energies (22 atoms, 54 k-points, bands at 4 k-points): 37 s on 4 vCPUs (Intel Xeon).", "Our DFT code, r²SCAN DFPT Γ-point phonons, permittivity and Born charges with their ground state (22 atoms, 5×5×5 k-mesh, 8×8×8 k-mesh for the density and further k-points of its own for the field's response): 18 s on one H100 GPU.", "pydefect, finite-size charge corrections, 11 runs: 2 to 3 s each on 4 vCPUs (Intel Xeon), summing to 24 s.", "Its runs, timed or not, include those on the perfect crystal, and the semilocal search for the defect's structures."]}}